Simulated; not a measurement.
{"series": "Core levels of the products of the adsorption of compounds of Ga on Si(100)-(2×1), with one H on each dimer atom", "what_changes": "the ligands", "about": "These values are gathered from the members' own records, and the series may have further members that aren't given here. A pair of members is compared in the methods that have both. The methods disagree on it if two put it in opposite orders, each by more than any stated margin, and it's otherwise too close to tell if one is within that margin. Signs are counted likewise. A percentage is null where the mean size is within the margin. Agreement between methods doesn't show that they're right.", "quantities": [{"quantity": "Ga 2p3/2 binding energy from the clean face's vacuum level, in eV", "methods_and_checks": ["Plane-wave PAW DFT in VASP 6.6.1, as the difference of total energies with and without a core hole, corrected on a surface for the hole's periodic images. Each functional takes the same structure, which r²SCAN+rVV10 in our DFT code relaxed, mostly from a learned potential's proposal. Each element's binding energies are tied to one measured line, so the functionals' agreement on their size shows little, and it's their changes between members that test them. The runs have a frozen core, and on our test molecules r²SCAN's 2p shifts of Al, Si, P and S were on average 6 to 7% larger than all-electron PySCF's, by up to 0.6 eV, and some metals' were off by as large a share or more. A small shift whose initial- and final-state parts nearly cancel can be off by a larger one. A member with unlike atoms of an element gives the sort that its note names. Unless the quantity names an element, that atom can be of another element from one member to the next, as the one that binds comes first. Outside metals each face has its own zero, its vacuum level, so a change of binding energy between faces includes that of their potentials, and spectra wouldn't show it as it stands. Members can differ in their site and coverage, and their own records have the known errors."], "members": [{"member": "GaCl3", "note": "2p3/2 of Ga in Cl3Ga, bonded to 3 Cl, and to Si of the surface; its sort is unchecked against measurements", "r²SCAN": 1122.47, "HSE06": 1122.52, "PBEsol": 1122.24}, {"member": "GaMe3", "note": "2p3/2 of Ga in C2H6Ga, bonded to 2 C, and to Si of the surface; its sort is unchecked against measurements", "r²SCAN": 1121.98, "HSE06": 1121.98, "PBEsol": 1121.83}], "agreement": {"margin": 0.1, "all methods": {"on_each_member's_sign": {"agree": 2, "disagree": 0}, "on_each_pair's_order": {"agree": 1, "disagree": 0}}, "HSE06 against r²SCAN": {"on_each_member's_sign": {"agree": 2, "disagree": 0}, "on_each_pair's_order": {"agree": 1, "disagree": 0}, "mean_difference": 0.025, "mean_absolute_difference_as_percent_of_the_mean_size": 0.0, "mean_absolute_difference_in_changes_between_members_as_percent_of_their_mean_size": 10.2}, "PBEsol against r²SCAN": {"on_each_member's_sign": {"agree": 2, "disagree": 0}, "on_each_pair's_order": {"agree": 1, "disagree": 0}, "mean_difference": -0.19, "mean_absolute_difference_as_percent_of_the_mean_size": 0.0, "mean_absolute_difference_in_changes_between_members_as_percent_of_their_mean_size": 16.3}}}, {"quantity": "shift from the substrate's own line, of a surface atom that the species has changed, in eV", "methods_and_checks": ["Plane-wave PAW DFT in VASP 6.6.1, as the difference of total energies with and without a core hole, corrected on a surface for the hole's periodic images. Each functional takes the same structure, which r²SCAN+rVV10 in our DFT code relaxed, mostly from a learned potential's proposal. Each element's binding energies are tied to one measured line, so the functionals' agreement on their size shows little, and it's their changes between members that test them. The runs have a frozen core, and on our test molecules r²SCAN's 2p shifts of Al, Si, P and S were on average 6 to 7% larger than all-electron PySCF's, by up to 0.6 eV, and some metals' were off by as large a share or more. A small shift whose initial- and final-state parts nearly cancel can be off by a larger one. A member with unlike atoms of an element gives the sort that its note names. Unless the quantity names an element, that atom can be of another element from one member to the next, as the one that binds comes first. Outside metals each face has its own zero, its vacuum level, so a change of binding energy between faces includes that of their potentials, and spectra wouldn't show it as it stands. Members can differ in their site and coverage, and their own records have the known errors."], "members": [{"member": "GaCl3", "note": "2p3/2 of surface Si bonded to H and 2 Si, and to Cl of the species; its sort is unchecked against measurements", "r²SCAN": 1.35, "HSE06": 1.37, "PBEsol": 1.18}, {"member": "GaMe3", "note": "2p3/2 of surface Si bonded to H and 2 Si, and to C of the species; its sort is unchecked against measurements", "r²SCAN": 0.55, "HSE06": 0.53, "PBEsol": 0.44}], "agreement": {"margin": 0.1, "all methods": {"on_each_member's_sign": {"agree": 2, "disagree": 0}, "on_each_pair's_order": {"agree": 1, "disagree": 0}}, "HSE06 against r²SCAN": {"on_each_member's_sign": {"agree": 2, "disagree": 0}, "on_each_pair's_order": {"agree": 1, "disagree": 0}, "mean_difference": 0.0, "mean_absolute_difference_as_percent_of_the_mean_size": 2.1, "mean_absolute_difference_in_changes_between_members_as_percent_of_their_mean_size": 5.0}, "PBEsol against r²SCAN": {"on_each_member's_sign": {"agree": 2, "disagree": 0}, "on_each_pair's_order": {"agree": 1, "disagree": 0}, "mean_difference": -0.14, "mean_absolute_difference_as_percent_of_the_mean_size": 14.7, "mean_absolute_difference_in_changes_between_members_as_percent_of_their_mean_size": 7.5}}}]}